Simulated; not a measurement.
{"formula": "Ba6Ag5Ga", "space_group": "Immm", "property": "Bader charges", "method": {"name": "r²SCAN, with Bader's analysis of the density", "program": "our DFT code", "known_error": "In our tests on over 100 crystals, our DFT code's and VASP's mean charges of an element differed by 0.01 e in the median, and by about 0.3 e at most, in perchlorates, where our DFT code's match a calculation with all the electrons."}, "notes": ["A Bader charge is not an oxidation state: in a salt it's usually smaller, and in an alloy it also counts how the atoms share the space.", "Our own script averages the atoms' charges, and gives any maximum of the density on a bond between two like atoms of a non-metal or metalloid to those atoms.", "Electrons between the atoms, as in an electride, count as an atom's unless the density has a maximum there."], "structure": {"cell": {"a": 5.758, "b": 8.221, "c": 17.269}, "sites": [["Ba", "4g", 0, 0.2542, 0], ["Ba", "8l", 0, 0.2477, 0.3358], ["Ag", "2b", 0, 0.5, 0.5], ["Ag", "4i", 0, 0, 0.1676], ["Ag", "4j", 0.5, 0, 0.3337], ["Ga", "2c", 0.5, 0.5, 0]], "relaxed_in": "r²SCAN", "starting_structure": "a calculated one from the Alexandria database"}, "values": {"mean_charges_e": {"Ba": 1.13, "Ag": -1.08, "Ga": -1.37}, "mean_basin_volumes_Å3": {"Ba": 30.2, "Ag": 37.7, "Ga": 39.1}}, "ground_state": {"method": "r²SCAN", "program": "our DFT code", "energy_above_hull_meV_per_atom": 49, "magnetic_order": "none"}, "run_times": {"this_property": ["Our DFT code, r²SCAN single point with Bader charges (12 atoms, 240 k-points): 14 s on 16 vCPUs (AMD EPYC)."]}}